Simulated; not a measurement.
{"film": "IrSi", "face": "IrSi(011)", "precursor": "IrH(PF3)4", "co_reactants": ["SiCl4", "H2"], "about": "A calculated cycle of thermal atomic layer deposition (ALD), in growth on one face of the film itself, so it says nothing of nucleation on another material. Its values are calculated, and use a measurement only where they say so. The precursor and the process may never have been tried, and volatility wasn't calculated. * marks an adsorbed species, (g) a gas and (s) a solid. Formulas show which atoms are joined, and no multiple bonds.", "caveat": "In rev-vdW-DF2's tests of this slab with Cl, CO and an adatom, a finer k-mesh than the energies' moved an energy of adsorption by up to 0.03 eV (1.6%), and more held layers by 0.07 eV (4.1%), where the percentages are of those energies' mean size.", "series": ["Thermal ALD on IrSi(011) with SiCl4 and then H2, in which the metal's precursor changes", "Thermal ALD on IrSi(011) from IrH(PF3)4, in which the co-reactant changes", "Thermal ALD from IrH(PF3)4 and SiCl4 and then H2, in which the film or its face changes"], "conditions": "IrH(PF3)4 at 10 Pa for 2 s, then SiCl4 at 100 Pa for 10 s, then H2 at 100 Pa for 10 s, each followed by 5 s in vacuum.", "method": {"slab": "The slab was cut from the crystal at rev-vdW-DF2's lattice (a = 5.556, b = 3.295, c = 6.265 Å), and is 7.4 Å thick, with its lowest 50% of atoms held and Si outermost. In rev-vdW-DF2 it had the lowest surface energy, by only 1 to 3%, of 38 endings of 9 low-index faces that aren't polar, each in its smallest cell, at chemical potentials midway between those of the film's equilibria with its two neighbouring solids.", "dft": "Plane-wave PAW DFT in our DFT code. Each adsorbed fragment and each step was calculated alone on a slab about 11 to 14 Å wide. Learned potentials proposed poses and paths, and rev-vdW-DF2 gave the structures and the adsorbates' harmonic vibrations. r²SCAN+rVV10, optB88-vdW and RPBE are single points on those. optB88-vdW is close kin to rev-vdW-DF2, so their agreement shows little. RPBE has no dispersion, and can leave a molecule unbound on those structures, which acts as a false barrier to its landing, so its kinetics means little for bulky precursors.", "network": "The steps were listed by rule: the loss of each ligand, the scissions of small fragments, chosen transfers of H and of ligands, and the ways to volatile products. A step outside that list may be faster. A metal complex or silane that any of our cycles doses is taken only in the pose in which it lands, even where a step makes it on the face. Some have a form that is lower by 0.2 to about 2 eV, so such a step can be far too slow.", "rates": "Harmonic transition-state theory, on the adsorbates' own modes less a saddle's lowest, with those under 50 cm⁻¹ raised to that, and ideal gases with their full entropy. There's no tunnelling, and equivalent paths count once. Diffusion and a molecule's landing in its adsorbed state are assumed to have no barrier. An atom joins or leaves a solid, with no barrier, as a bare adatom. On a flat face a lone one usually lies well above the solid, so the last ligand may leave more easily at a real step or island. A metal atom can also do so with one of the face's O, as at a kink, and in a further run with one halogen. Either can give etching, which may or may not be real. Where DFT's layers of a compound film's own elements, or of Al or Zn, gather into islands, atoms also pass straight between those and the solids, which can speed etching as well as growth, though a step's values are a lone adatom's. Other atoms first have to leave theirs.", "simulation": "Our own mean-field rate equations, with 15 sites a nm² and nothing fitted to measurements, ran from the clean face for up to 100 cycles. Residues can go on building up for thousands, so even a growth that isn't marked as still changing may later fall, or stop. By-products never return, one with a metal, Si or B but no C or H leaves no faster than its vapour pressure in that functional allows (where it isn't also a reactant, and the calculated solids and 100 Pa of O2 can make it up; RPBE's is often many powers of ten above the others', and can give false etching), and the face keeps its structure. In a cycle, residues stay on top and block the face, and a solid that their chemical potentials favour is only noted. The precursor was also run by itself, on the steps that all its cycles on this face share, and once more with its metal's carbides, nitrides, oxides and phosphides free to grow and one atomic layer of the film within reach. Any carbon of its own can also become graphite, with no barrier, in a third such run, and in no other. In those three its own O, and its N except on a nitride, are crowded as its other fragments are. No other solid has a surface of its own, so the model can miss the growth of an oxide that ends a real window. The cycles ended sooner only where they repeated exactly, or were very slow to integrate. Any others are marked as still changing if their deposit varied by over 5% plus 0.005 atoms a nm² in the last 30, unless they swing. A swing's mean can depend on the time steps. The metal and each calculated compound of the film's two elements can grow, with no barrier to nucleation or to mixing, though a bare metal atom reaches a compound only through its pure solid, and one atomic layer of the earlier film can react in each cycle, or in the whole of a reactant's run by itself. Many windows rest on that depth. Si or B that nothing takes up stays adsorbed, so its dose limits itself by assumption. Bare foreign adatoms that are under 1e-20 a site name no solid, unless the face also holds islands of them, or bare carbon chains. A gas whose solids weren't calculated is assumed to have another halide's vapour pressure: IrCl3 takes IrI3's. In rev-vdW-DF2 at 300 °C, 37 pairs of one metal's like chlorides, bromides and iodides, of which at least one was under 100 Pa, differed by a mean 0.8 powers of ten (6% of the free energy of vaporisation), and Mo's and Rh's fluorides by up to 4.", "crowding": "A fragment's binding weakens as in DFT's layers of it, or of one with the same two or more atoms other than H, and steeply beyond the densest, which a small cell can make too sharp for a large ligand. Any other, and NH3, is raised by the layer's spreading pressure times its van der Waals footprint, and if it's volatile by at most its binding. Any attraction in DFT's layers is left out, unless single atoms gather into islands. A gas with a calculated vapour pressure counts as volatile above 1e-4 Pa, a sharp switch that can itself start or stop the growth. Only this cycle's own layers lend their curves, so another cycle on this face may crowd the same fragment differently. A molecule that may lie on top of the layer takes almost no room, so one that evaporates slowly can pile up past a layer. A metal complex's saddle is raised as its reactants are, and any other by the mean of its two sides. There are no hydrogen bonds between unlike species, so NH3 and H2O are hindered too much. In 5678 of our rev-vdW-DF2 calculations of a fragment or a saddle in a layer of another, made after this rule was chosen, the mean rise was 0.52 eV, and 0.80 eV by this rule, whose mean error was 0.50 eV (77% of the rises' mean size). 40% of those layers were of O, CO, Cl or F, and 75% on pure metals. A full layer can jam, since a step's products need their whole size in it, which can give a false lack of growth. Growth can be very sensitive to those sizes: making one residue 7% smaller cut one cycle's a hundredfold, and giving fragments that differ only in H their own sizes, in place of one, moved some onsets by over 200 K, in several functionals alike. The model also assumes that H crowds only H, that bare metal atoms crowd only each other, that a co-reactant's own O, N, halogen, Si, B, Al or Zn species crowd only each other (but for O beside a halide or oxide precursor), and that all the rest crowd each other. In DFT's layers those groups do crowd each other. The assumption stands in for a real layer's defects and for reactions on top of it, so the groups' amounts can add up to more than a real face holds. One further run has a single group."}, "checks_against_measurements": ["This model missed our pass mark against published processes (70% of each outcome right, and temperatures within 50 K, better than guessing their median and 75% in order). So did an earlier version, whose cases guided its changes. It ran at its own doses, on flat faces, and is fitted to no case, but wasn't built blind to any. Growth counted, self-limited or not, at any temperature that the paper tried, unless one foreign solid stayed favoured. The figures are rev-vdW-DF2's. Its new cases are too few for a pass. Of 6 processes that grew the metal, it grew it in 3, but all of those are just old cases with one more dose. In 6 that grew an oxide or a nitride, it grew no metal, but nothing else either. For 7 precursors, its temperatures of decomposition were a mean 219 K from the published ones (42% of the absolute temperature; +162 K with its sign), or 120 K (23%; +40 K) if their carbon can become graphite, against 85 K for guessing their median. Many of the published ones are only upper bounds, and one is disputed. On the old cases, which are no test of the changes, it grew the metal in 19 of the 24 that did (RPBE in 4, and rev-vdW-DF2 in 2 if every adsorbate crowds every other), and wrongly in 3 of the 11 that didn't. It was off by 78 K (16%; +58 K) in 18 lowest reported temperatures of growth, against 47 K for guessing, and by 267 K (50%; +255 K) in 8 of decomposition, or 126 K (24%; +37 K) with graphite, against 86 K. Temperatures outside 50 to 650 °C count as those ends, and without graphite 9 of the 15 precursors didn't decompose below 650 °C. Most of the processes that grew the metal burn the ligands of Ru, Rh or Ir, and none confirms the model's growth from a chloride, or of a silicide or an aluminide.", "Against the tabulated enthalpies of 26 whole reactions of 12 precursors (halides, carbonyls and RuO₄), for each molecule of precursor, the mean absolute error was 1.57 eV (47% of the mean size) in rev-vdW-DF2, 1.59 (47%) in r²SCAN+rVV10, 1.94 (57%) in optB88-vdW and 1.76 (52%) in RPBE. Every one was too far uphill in every method, so the methods' spread doesn't show this error. VASP repeated three of them in all but RPBE, and was a further 0.05 to 0.36 eV uphill (2% to 13% of the error). In rev-vdW-DF2, 93 differences between them of over 0.3 eV (5.1 on average) were 15% off, and 95% had the right sign. So rev-vdW-DF2 missed our pass mark (0.5 eV and 15%). For 3 that burn two precursors' ligands, the mean absolute error was 5.53 eV (8.9% of the mean size) in rev-vdW-DF2, 4.46 (7.1%) in r²SCAN+rVV10, 5.67 (9.1%) in optB88-vdW and 4.88 (7.8%) in RPBE. So rev-vdW-DF2 missed our pass mark (the same).", "Against 15 barriers of small molecules on Ru, Rh, Ir and NiAl, derived from measurements (three are those of functionals that match molecular beams, one of them RPBE), the mean absolute error was 0.41 eV (46% of the mean size) in rev-vdW-DF2, 0.50 (55%) in r²SCAN+rVV10, 0.35 (39%) in optB88-vdW and 0.16 (18%) in RPBE. On average rev-vdW-DF2 put the 7 from the gas 0.56 eV (77%) too low, the 5 splittings on the surface 0.29 eV (31%) too low and the 3 recombinations 0.28 eV (22%) too high. In rev-vdW-DF2, 29 differences between them of over 0.2 eV (0.87 on average) were 58% off, and 86% had the right sign. So rev-vdW-DF2 missed our pass mark (0.2 eV and 25%, with differences under 50% off and 85% right in sign). RPBE met it. Trends between faces are barely tested. No measured case had a halogen, a precursor or a large ligand, or was on Mo or a silicide.", "Against 9 binding energies of H, O and small molecules on Ru, Rh and Ir, derived from measurements, the mean absolute error was 0.33 eV (29% of the mean size) in rev-vdW-DF2, 0.49 (43%) in r²SCAN+rVV10, 0.33 (29%) in optB88-vdW and 0.29 (25%) in RPBE. In rev-vdW-DF2, all of them were too strong. RPBE's error is mostly that of NH₃ and two alkanes, which it binds too weakly or not at all. In rev-vdW-DF2, 7 differences between them of over 0.2 eV (0.61 on average) were 25% off, and 100% had the right sign. So rev-vdW-DF2 missed our pass mark (0.2 eV and 25%, with differences under 50% off and 85% right in sign). Trends between faces are barely tested. No measured case had a halogen, a precursor or a large ligand, or was on Mo or a compound."], "this_network": {"fragments": 62, "steps": {"with a saddle": 64, "with no saddle on their lowest proposed path": 10, "with an estimated top": 6, "dropped, since a fragment of theirs falls apart by itself": 2}, "layers": 11}, "how_steps_are_given": "Each functional's list is the reaction energy and the barrier (electronic, in eV), and log10 of the rate constant per second at 200, 300 and 400 °C. All are for the bare face, and count from reactants that lie apart, so crowding changes them. A rate is the constant times each reactant's coverage, and a landing's is for one site at its dose's pressure. The bonds and the prefactor are rev-vdW-DF2's, and the prefactor goes with the electronic barrier at 300 °C. The lists of fastest steps rank only scissions, chosen transfers and desorption, and not additions or most other reverse steps, which may be faster.", "cycle": {"simulation": "rev-vdW-DF2's at 400 °C", "outcome": "no growth of IrSi", "route": "A closed route for one unit of film, which doesn't run at any useful rate. It's pieced together from the commonest steps in any of that simulation's cycles, with a preference for taking up a co-reactant and for ordinary by-products.", "net": {"reaction": "IrH(PF3)4(g) + SiCl4(g) + 3/2 H2(g) → IrSi(s) + 4 PF3(g) + 4 HCl(g)", "electronic energy, and free energy at 200, 300 and 400 °C with each gas at 1 bar, in eV": {"rev-vdW-DF2": [3.63, -0.06, -0.77, -1.47], "r²SCAN+rVV10": [4.74, 1.05, 0.34, -0.36], "optB88-vdW": [3.84, 0.15, -0.56, -1.26], "RPBE": [3.14, -0.55, -1.26, -1.96]}, "agreement": "The functionals disagree on the sign at 300 °C, where they differ by up to 1.60 eV, or 218% of its mean size.", "by_other_methods": {"about": "Enthalpy at 298 K, partly from measurement. The gases and the solid's free atoms are in each method, in Gaussians, with rev-vdW-DF2's vibrations. The atoms condense by their elements' measured enthalpies of sublimation (CRC Handbook, 2000), and a compound forms from its elements in rev-vdW-DF2. It has no spin–orbit coupling, whose lowering of a heavy atom would put deposition further downhill. No rate or simulation uses it. Against the tabulated enthalpies of 12 reductions of gaseous halides and oxides by H₂, the mean absolute error was 0.46 eV (20% of the mean size) in ωB97M-V, 0.55 (23%) in ωB97M(2) and 0.35 (15%) in CCSD(T). So ωB97M-V missed our pass mark (0.5 eV and 15%). On the 26 reactions by which the slabs' methods were checked, the mean absolute error was 0.72 eV (21% of the mean size) in ωB97M-V, 0.85 (25%) in ωB97M(2) and 0.32 (9.4%) in CCSD(T). On the 3 that burn ligands, the mean absolute error was 1.68 eV (2.7% of the mean size) in ωB97M-V, 1.68 (2.7%) in ωB97M(2) and 0.32 (2.1%) in CCSD(T) (on the 1 that gave a value). No scored case had Rh or Ir.", "enthalpy_at_25_°C_eV": {"CCSD(T)": 4.1, "ωB97M-V": 4.1, "ωB97M(2)": 4.7}}}, "doses": [{"dose": "IrH(PF3)4", "sum": "IrH(PF3)4(g) + Si* → IrSi(s) + 4 PF3(g) + 1/2 H2(g)", "steps": [{"step": "IrH(PF3)4(g) → IrH(PF3)4*", "rev-vdW-DF2": [-0.95, 0.0, 3.5, 3.5, 3.5], "r²SCAN+rVV10": [-1.25, 0.0, 3.5, 3.5, 3.5], "optB88-vdW": [-1.18, 0.0, 3.5, 3.5, 3.5], "RPBE": [0.7, 0.7, -10.7, -9.2, -8.1]}, {"step": "IrH(PF3)4* → IrH(PF3)3* + PF3*", "rev-vdW-DF2": [-1.87, 0.24, 10.7, 11.1, 11.3], "r²SCAN+rVV10": [-2.17, 0.16, 11.6, 11.8, 12.0], "optB88-vdW": [-1.62, 0.36, 9.5, 10.1, 10.5], "RPBE": [-1.73, 0.43, 8.7, 9.4, 9.9], "bonds_at_the_saddle": "Ir–P 2.98 Å", "log10_prefactor": 13.2}, {"step": "IrH(PF3)3* → Ir(PF3)3* + H*", "rev-vdW-DF2": [-0.4, 0.01, 13.0, 13.0, 13.1], "r²SCAN+rVV10": [-0.59, 0.0, 13.0, 13.1, 13.1], "optB88-vdW": [-0.32, 0.02, 12.9, 12.9, 13.0], "RPBE": [-0.36, 0.02, 12.9, 12.9, 13.0], "bonds_at_the_saddle": "Ir–H 2.15 Å", "log10_prefactor": 13.1}, {"step": "Ir(PF3)3* → Ir(PF3)2* + PF3*", "rev-vdW-DF2": [-0.59, 0.77, 4.7, 6.2, 7.2], "r²SCAN+rVV10": [-0.56, 0.88, 3.6, 5.2, 6.3], "optB88-vdW": [-0.54, 0.74, 5.1, 6.4, 7.4], "RPBE": [-0.31, 0.78, 4.6, 6.0, 7.0], "bonds_at_the_saddle": "Ir–P 3.07 Å", "log10_prefactor": 12.9}, {"step": "Ir(PF3)2* → Ir(PF3)* + PF3*", "rev-vdW-DF2": [0.53, 1.24, -0.5, 1.7, 3.3], "r²SCAN+rVV10": [0.65, 1.41, -2.4, 0.3, 2.1], "optB88-vdW": [0.53, 1.19, 0.0, 2.2, 3.7], "RPBE": [0.44, 1.03, 1.8, 3.6, 5.0], "bonds_at_the_saddle": "Ir–P 2.37 Å", "log10_prefactor": 12.7}, {"step": "Ir(PF3)* → Ir* + PF3*", "rev-vdW-DF2": [0.9, 1.81, -6.7, -3.4, -1.0], "r²SCAN+rVV10": [1.0, 1.99, -8.6, -5.0, -2.4], "optB88-vdW": [0.87, 1.79, -6.5, -3.2, -0.9], "RPBE": [1.01, 2.06, -9.4, -5.6, -2.9], "bonds_at_the_saddle": "Ir–P 3.67 Å", "log10_prefactor": 12.5}, {"step": "PF3* → PF3(g)", "times": "4", "rev-vdW-DF2": [1.3, 1.3, 3.7, 5.9, 7.5], "r²SCAN+rVV10": [1.69, 1.69, -0.4, 2.5, 4.5], "optB88-vdW": [1.26, 1.26, 4.1, 6.3, 7.7], "RPBE": [0.71, 0.71, 10.1, 11.2, 11.9], "log10_prefactor": 17.4}, {"step": "2 H* → H2*", "times": "1/2", "rev-vdW-DF2": [0.66, 1.09, 2.3, 4.3, 5.7], "r²SCAN+rVV10": [0.99, 1.39, -0.9, 1.6, 3.5], "optB88-vdW": [0.51, 0.93, 3.9, 5.7, 6.9], "RPBE": [0.48, 1.01, 3.1, 5.0, 6.3], "bonds_at_the_saddle": "H–H 0.79 Å", "log10_prefactor": 13.9}, {"step": "H2* → H2(g)", "times": "1/2", "rev-vdW-DF2": [0.06, 0.06, 11.8, 11.7, 11.6], "r²SCAN+rVV10": [0.07, 0.07, 11.6, 11.6, 11.5], "optB88-vdW": [0.07, 0.07, 11.7, 11.6, 11.6], "RPBE": [-0.02, 0.0, 12.6, 12.4, 12.2], "log10_prefactor": 12.2}, {"step": "Ir* → Ir(s)", "reaction_energy_eV": {"rev-vdW-DF2": -1.2, "r²SCAN+rVV10": -1.33, "optB88-vdW": -1.1, "RPBE": -1.08}}, {"step": "Ir(s) + Si* → IrSi(s)", "reaction_energy_eV": {"rev-vdW-DF2": -0.79, "r²SCAN+rVV10": -0.95, "optB88-vdW": -0.81, "RPBE": -0.82}}]}, {"dose": "SiCl4", "sum": "SiCl4(g) → 4 Cl* + Si*", "steps": [{"step": "SiCl4(g) → SiCl4*", "rev-vdW-DF2": [-0.44, 0.0, 4.8, 4.8, 4.7], "r²SCAN+rVV10": [-0.52, 0.0, 4.8, 4.8, 4.7], "optB88-vdW": [-0.55, 0.0, 4.8, 4.8, 4.7], "RPBE": [0.28, 0.28, -1.5, -0.7, -0.1]}, {"step": "SiCl4* → SiCl3* + Cl*", "rev-vdW-DF2": [-1.71, 0.79, 4.2, 5.7, 6.7], "r²SCAN+rVV10": [-1.91, 0.81, 3.9, 5.4, 6.5], "optB88-vdW": [-1.57, 0.88, 3.2, 4.8, 6.0], "RPBE": [-1.31, 1.1, 0.8, 2.9, 4.3], "bonds_at_the_saddle": "Si–Cl 2.16 Å", "log10_prefactor": 12.6}, {"step": "SiCl3* → SiCl2* + Cl*", "rev-vdW-DF2": [-0.67, 0.02, 12.5, 12.5, 12.6], "r²SCAN+rVV10": [-0.78, 0.03, 12.4, 12.4, 12.5], "optB88-vdW": [-0.65, 0.02, 12.5, 12.5, 12.5], "RPBE": [-0.75, 0.05, 12.1, 12.2, 12.3], "bonds_at_the_saddle": "Cl–Si 2.49 Å", "log10_prefactor": 12.7}, {"step": "SiCl2* → SiCl* + Cl*", "rev-vdW-DF2": [-0.03, 0.36, 9.1, 9.8, 10.2], "r²SCAN+rVV10": [-0.03, 0.39, 8.7, 9.4, 10.0], "optB88-vdW": [0.01, 0.38, 8.9, 9.6, 10.1], "RPBE": [-0.24, 0.28, 9.9, 10.4, 10.8], "bonds_at_the_saddle": "Si–Cl 3.60 Å", "log10_prefactor": 12.9}, {"step": "SiCl* → Cl* + Si*", "rev-vdW-DF2": [-0.21, 0.41, 8.2, 9.0, 9.5], "r²SCAN+rVV10": [-0.24, 0.5, 7.3, 8.2, 8.8], "optB88-vdW": [-0.2, 0.36, 8.8, 9.5, 9.9], "RPBE": [-0.13, 0.58, 6.4, 7.5, 8.2], "bonds_at_the_saddle": "Si–Cl 2.14 Å", "log10_prefactor": 12.6}]}, {"dose": "H2", "sum": "2 H2(g) + 4 Cl* → 4 HCl(g)", "steps": [{"step": "H2(g) → H2*", "times": "2", "rev-vdW-DF2": [-0.06, 0.0, 5.8, 5.7, 5.7], "r²SCAN+rVV10": [-0.07, 0.0, 5.8, 5.7, 5.7], "optB88-vdW": [-0.07, 0.0, 5.8, 5.7, 5.7], "RPBE": [0.02, 0.02, 5.8, 5.7, 5.7]}, {"step": "H2* → 2 H*", "times": "2", "rev-vdW-DF2": [-0.66, 0.42, 6.4, 7.2, 7.7], "r²SCAN+rVV10": [-0.99, 0.4, 6.6, 7.3, 7.8], "optB88-vdW": [-0.51, 0.43, 6.4, 7.1, 7.7], "RPBE": [-0.48, 0.53, 5.3, 6.2, 6.9], "bonds_at_the_saddle": "H–H 0.79 Å", "log10_prefactor": 10.9}, {"step": "Cl* + H* → HCl*", "times": "4", "rev-vdW-DF2": [1.39, 1.47, -1.6, 1.0, 2.8], "r²SCAN+rVV10": [1.67, 1.75, -4.6, -1.4, 0.7], "optB88-vdW": [1.33, 1.43, -1.2, 1.3, 3.1], "RPBE": [1.32, 1.55, -2.4, 0.3, 2.2], "bonds_at_the_saddle": "Cl–H 1.55 Å", "log10_prefactor": 13.9}, {"step": "HCl* → HCl(g)", "times": "4", "rev-vdW-DF2": [0.34, 0.34, 10.9, 11.4, 11.7], "r²SCAN+rVV10": [0.39, 0.39, 10.3, 10.9, 11.4], "optB88-vdW": [0.36, 0.36, 10.6, 11.2, 11.6], "RPBE": [0.0, 0.0, 13.0, 13.1, 13.1], "log10_prefactor": 14.4}]}]}, "competing_reactions": {"fastest_steps_of_each_reactant_and_ligand": {"IrH(PF3)4*": [{"step": "IrH(PF3)4* → IrH(PF3)4(g)", "rev-vdW-DF2": [0.95, 0.95, 9.8, 11.3, 12.4], "r²SCAN+rVV10": [1.25, 1.25, 6.5, 8.6, 10.1], "optB88-vdW": [1.18, 1.18, 7.3, 9.3, 10.7], "RPBE": [-0.7, 0.0, 13.0, 13.1, 13.1], "log10_prefactor": 19.6}, {"step": "IrH(PF3)4* → IrH(PF3)3* + PF3*", "values": "as above"}, {"step": "IrH(PF3)4* → Ir(PF3)4* + H*", "rev-vdW-DF2": [-0.49, 0.25, 10.6, 11.0, 11.3], "r²SCAN+rVV10": [-0.73, 0.21, 11.1, 11.4, 11.6], "optB88-vdW": [-0.31, 0.31, 9.9, 10.4, 10.8], "RPBE": [0.19, 0.53, 7.7, 8.6, 9.2], "bonds_at_the_saddle": "Ir–H 2.33 Å", "log10_prefactor": 13.2}], "SiCl4*": [{"step": "SiCl4* → SiCl4(g)", "rev-vdW-DF2": [0.44, 0.44, 11.6, 12.3, 12.7], "r²SCAN+rVV10": [0.52, 0.52, 10.7, 11.5, 12.0], "optB88-vdW": [0.55, 0.55, 10.5, 11.3, 11.8], "RPBE": [-0.28, 0.0, 13.0, 13.1, 13.1], "log10_prefactor": 16.1}, {"step": "SiCl4* → SiCl3* + Cl*", "values": "as above"}], "H2*": [{"step": "H2* → H2(g)", "values": "as above"}, {"step": "H2* → 2 H*", "values": "as above"}], "PF3*": [{"step": "PF3* → PF2* + F*", "rev-vdW-DF2": [-1.17, 0.36, 8.4, 9.0, 9.5], "r²SCAN+rVV10": [-1.25, 0.43, 7.7, 8.4, 9.0], "optB88-vdW": [-1.17, 0.37, 8.3, 8.9, 9.4], "RPBE": [-1.17, 0.47, 7.2, 8.0, 8.6], "bonds_at_the_saddle": "P–F 1.75 Å", "log10_prefactor": 12.2}, {"step": "PF3* → PF3(g)", "values": "as above"}]}, "the_precursor_alone": {"about": "One dose and purge of the precursor on the clean face at 400 °C, in rev-vdW-DF2's simulation.", "gases_given_off_less_taken_up_per_nm2": {"PF3(g)": 0.85, "IrH(PF3)4(g)": -0.62, "H2(g)": 0.31}, "left_on_each_nm2": {"F*": 3.9, "P*": 1.3, "Ir(PF3)*": 0.34}, "one_of_its_routes": "IrH(PF3)4(g) → Ir(PF3)* + 3 PF3(g) + 1/2 H2(g)", "steps": [{"step": "IrH(PF3)4(g) → IrH(PF3)4*", "values": "as above"}, {"step": "IrH(PF3)4* → IrH(PF3)3* + PF3*", "values": "as above"}, {"step": "IrH(PF3)3* → Ir(PF3)3* + H*", "values": "as above"}, {"step": "Ir(PF3)3* → Ir(PF3)2* + PF3*", "values": "as above"}, {"step": "Ir(PF3)2* → Ir(PF3)* + PF3*", "values": "as above"}, {"step": "PF3* → PF3(g)", "times": "3", "values": "as above"}, {"step": "2 H* → H2*", "times": "1/2", "values": "as above"}, {"step": "H2* → H2(g)", "times": "1/2", "values": "as above"}]}, "by_thermodynamics": {"about": "Each reactant's most favourable overall reaction by itself or with the film, whatever its rate, among the calculated solids and this network's gases, by rev-vdW-DF2's free energy at 300 °C.", "IrH(PF3)4": {"reaction": "4 IrSi(s) + IrH(PF3)4(g) → Ir3Si(s) + 2 IrP2(s) + 3 SiF4(g) + 1/2 H2(g)", "electronic energy, and free energy at 200, 300 and 400 °C with each gas at 1 bar, in eV": {"rev-vdW-DF2": [-8.66, -10.08, -10.34, -10.6], "r²SCAN+rVV10": [-8.71, -10.13, -10.39, -10.65], "optB88-vdW": [-8.94, -10.36, -10.62, -10.88], "RPBE": [-7.83, -9.25, -9.51, -9.77]}, "agreement": "The functionals agree on the sign at 300 °C, where they differ by up to 1.11 eV, or 11% of its mean size."}, "SiCl4": "none", "H2": "none"}, "decomposition_in_the_gas": {"method": "Single points in Gaussian bases in our DFT code, on PBE0-D3(BJ) structures, for the single steps that a search with the learned potential OrbMol-v2 found likeliest. Saddles have transition-state theory's rates, and bonds that break without one a ceiling, from rejoining at every collision. The rates are for 10 Pa of the vapour in 100 Pa of N2, and are forward ones alone, so less is lost where the products rejoin. Surfaces, chains and routes of several steps aren't counted, and can be far faster. Against 5 measured rates of silanes' and aluminium alkyls' eliminations at high pressure, the rates were off by a mean factor of 18.1 in ωB97M-V, 19.8 in PBE0-D3(BJ) and 86.0 in r²SCAN-D4. As free-energy barriers, in ωB97M-V, 8 differences between them of over 0.2 eV (0.68 on average) were 29% off, and 100% had the right sign. So ωB97M-V missed our pass mark (tenfold, with differences under 50% off and 85% right in sign). No transition metal's rate was checked, nor the slowing at low pressure. These rates aren't in the simulation.", "IrH(PF3)4": {"fastest_at_400_°C": "IrH(PF3)4 → IrH(PF3)3 + PF3", "log10 of a ceiling on the calculated channels' forward rate per second at 200, 300 and 400 °C": {"ωB97M-V": [1.5, 4.7, 6.4], "PBE0-D3(BJ)": [0.6, 4.0, 6.1], "r²SCAN-D4": [0.6, 4.0, 6.1], "ωB97M(2)": [0.8, 4.2, 6.2], "CCSD(T)": [2.3, 5.4, 6.5]}}, "SiCl4": {"fastest_at_400_°C": "SiCl4 → SiCl3 + Cl", "log10 of a ceiling on the calculated channels' forward rate per second at 200, 300 and 400 °C": {"ωB97M-V": [-33.7, -25.2, -19.3], "PBE0-D3(BJ)": [-31.8, -23.6, -18.0], "r²SCAN-D4": [-31.6, -23.5, -17.9], "ωB97M(2)": [-33.3, -24.9, -19.1], "CCSD(T)": [-32.7, -24.4, -18.6]}}, "H2": {"fastest_at_400_°C": "H2 → 2 H", "log10 of a ceiling on the calculated channels' forward rate per second at 200, 300 and 400 °C": {"ωB97M-V": [-39.8, -31.6, -25.8], "PBE0-D3(BJ)": [-38.0, -30.1, -24.5], "r²SCAN-D4": [-39.4, -31.3, -25.6], "ωB97M(2)": [-39.8, -31.6, -25.8], "CCSD(T)": [-40.2, -31.9, -26.1]}}}}, "simulated_growth": {"about": "Simulated every 25 °C. Growth is the metal's atoms a nm² in the last cycle, and counts from 0.15. It's unlimited, as in chemical vapour deposition, if it's over 30 or if a dose of the precursor by itself still deposits over a quarter as much after 200 to 1,900 s of it, on the shared steps, which lack any traps or routes that this cycle's add. That deposit may then still be changing, by tenfold or more. What one reactant deposits otherwise is named at about that share, and etching is a net loss of the metal. Such rates assume an endless supply of gas. Self-limited growth needn't be saturated, since the cycle may clear the residues that stop a reactant by itself. A window is where growth is self-limited, the metal's share of the deposit is within 9 at.% of the film's, the precursor doesn't go on depositing with its residues, and no foreign solid is named. One is named only if it's favoured at the end of every dose (in unlimited growth, of the precursor's), among the elements and the incomplete set of compounds, nearly all binary, that were calculated. The face also has to hold over one atom a nm² of each of its foreign elements, even if only in whole ligands, so a solid may be favoured within a window too. Of several, the one that gains most for each of its atoms is named, though another may be more stable. All four functionals put every checked deposition from a halide, a carbonyl or RuO4 too far uphill, by about half of its enthalpy's mean size, so a lack of growth, or etching, may be false even where they agree.", "doubt": "At 625 °C in r²SCAN+rVV10 the deposit's ratio of Si to Ir is over an eighth off 1, so some or all of it is another silicide or the metal, though it counts as IrSi. Any metal from the precursor by itself grows at this compound face's rates, though it would soon cover the face, so such growth may be false. Growth counts as self-limited at 625 to 650 °C in rev-vdW-DF2, though it's unlimited at a lower temperature. Only thresholds tell the two apart, so it may still rise in step with the dose. Near or below the simulated amounts of P*, DFT's layers rebuild the face or react, so their saturation is unsure, and a real face may go on reacting.", "rev-vdW-DF2": {"outcomes": {"50 to 250 °C": "no growth of IrSi, with solid IrP2 favoured", "275 °C": "no growth of IrSi", "300 to 350 °C": "no growth of IrSi, with solid IrP2 favoured", "375 to 575 °C": "no growth of IrSi", "600 °C": "unlimited growth, with solid IrP2 favoured", "625 °C": "self-limited growth; the precursor by itself deposits more if its residues can form Ir2P", "650 °C": "self-limited growth, with solid IrP2 favoured; the precursor by itself deposits more if its residues can form Ir2P"}, "°C": [100, 150, 200, 250, 300, 350, 400], "Ir in a cycle": [0, 0, 0, 0, 0.022, 0.075, 0.035], "Si in a cycle": [0, 0, 0, 0, 0.023, 0.077, 0.043], "Ir from the precursor alone": [0, 0, 0, 0, 0, 0.027, 0.026], "still_changing_in_the_last_cycle": "350 to 425 °C", "earlier_cycles_that_did_grow_where_the_last_doesn't,_if_ten_or_more": {"375 °C": 22, "400 °C": 40}, "at_400_°C_where_the_cycles_give_no_growth": {"left_on_each_nm2": {"P*": 10, "Si*": 2.5, "SiF*": 0.1, "SiF2*": 0.072}, "most_limiting_step": "PH3* → PH3(g), in the dose and purge of H2. Its barrier on the bare face is 1.24 eV. Made ten times faster both ways, it raises the growth a few cycles later from 0.032 to 0.061, the most of 21 tried that pile up no residue. Over the last 20 of 200 more cycles the mean growth is 0.084 with that haste, and 0.023 without."}}, "r²SCAN+rVV10": {"outcomes": {"50 to 300 °C": "no growth of IrSi, with solid IrP2 favoured", "325 to 350 °C": "no growth of IrSi", "375 to 400 °C": "no growth of IrSi, with solid IrP2 favoured", "425 to 600 °C": "no growth of IrSi", "625 °C": "self-limited growth", "650 °C": "self-limited growth; the precursor by itself deposits more if its residues can form Ir2P"}, "°C": [100, 150, 200, 250, 300, 350, 400], "Ir in a cycle": [0, 0, 0, 0, 0, 0.015, 0.046], "Si in a cycle": [0, 0, -0.0056, 0, 0.016, 0.022, 0.053], "Ir from the precursor alone": [0, 0, 0, 0, 0, 0, 0.032], "still_changing_in_the_last_cycle": "300 and 400 to 450 °C", "where_the_film_loses_almost_only_Si,_which_can't_last": "200 to 225 °C", "at_400_°C_where_the_cycles_give_no_growth": {"left_on_each_nm2": {"P*": 9.1, "SiF2*": 4.9, "Ir(PF3)*": 0.3, "SiF*": 0.078}}}, "optB88-vdW": {"outcomes": {"50 to 250 °C": "no growth of IrSi, with solid IrP2 favoured", "275 °C": "no growth of IrSi", "300 to 325 °C": "no growth of IrSi, with solid IrP2 favoured", "350 °C": "self-limited growth, with solid IrP2 favoured", "375 to 450 °C": "no growth of IrSi", "475 to 575 °C": "self-limited growth", "600 to 650 °C": "self-limited growth, with solid IrP2 favoured; the precursor by itself deposits more if its residues can form IrP2"}, "°C": [100, 150, 200, 250, 300, 350, 400], "Ir in a cycle": [0, 0, 0, 0, 0.053, 0.16, 0.076], "Si in a cycle": [0, 0, 0, 0, 0.055, 0.17, 0.083], "Ir from the precursor alone": [0, 0, 0, 0, 0.0054, 0.025, 0.039], "still_changing_in_the_last_cycle": "325 to 425 °C", "earlier_cycles_that_did_grow_where_the_last_doesn't,_if_ten_or_more": {"325 °C": 58, "375 °C": 75, "400 °C": 58}, "at_325_°C_where_the_cycles_give_no_growth": {"left_on_each_nm2": {"P*": 5.5, "SiF2*": 2.1, "Ir(PF3)*": 1.5, "Si*": 0.41}}}, "RPBE": {"outcomes": {"50 to 650 °C": "no growth of IrSi"}, "°C": [100, 150, 200, 250, 300, 350, 400], "Ir in a cycle": [0, 0, 0, 0, 0, 0, 0], "Si in a cycle": [0, 0, 0, 0, 0, 0, 0], "Ir from the precursor alone": [0, 0, 0, 0, 0, 0, 0], "at_400_°C_where_the_cycles_give_no_growth": {"left_on_each_nm2": {}}}, "rev-vdW-DF2, if every adsorbate crowds every other": {"50 to 575 °C": "no growth of IrSi, with solid IrP2 favoured", "600 to 625 °C": "no growth of IrSi, with solid IrP2 favoured; the precursor by itself deposits more if its residues can form Ir2P", "650 °C": "self-limited growth, off the film's composition, with solid IrP2 favoured; the precursor by itself deposits more if its residues can form Ir2P"}, "rev-vdW-DF2, if a metal atom can join or leave the film with one halogen, as at a kink": {"50 to 250 °C": "no growth of IrSi, with solid IrP2 favoured", "275 °C": "no growth of IrSi", "300 to 350 °C": "no growth of IrSi, with solid IrP2 favoured", "375 to 575 °C": "no growth of IrSi", "600 °C": "unlimited growth, with solid IrP2 favoured", "625 °C": "self-limited growth; the precursor by itself deposits more if its residues can form Ir2P", "650 °C": "self-limited growth, with solid IrP2 favoured; the precursor by itself deposits more if its residues can form Ir2P"}}, "one_simulated_cycle": {"about": "Cycle 100 of rev-vdW-DF2's simulation at 400 °C, on each nm². Only the largest amounts are given.", "doses": [{"dose": "IrH(PF3)4", "gases_given_off_less_taken_up": {"PF3(g)": 0.12, "IrH(PF3)4(g)": -0.035, "H2(g)": 0.018}, "left_after_its_purge": {"P*": 10, "Si*": 2.5, "SiF*": 0.11, "SiF2*": 0.091}, "change_in_solids": {"IrSi(s)": 0.085}}, {"dose": "SiCl4", "gases_given_off_less_taken_up": {"SiCl4(g)": -0.052, "PF3(g)": 0.015}, "left_after_its_purge": {"P*": 10, "Si*": 2.4, "Cl*": 0.17, "SiF*": 0.11, "SiF2*": 0.077}, "change_in_solids": {"IrSi(s)": -0.29, "Ir4Si5(s)": 0.046, "Ir3Si4(s)": 0.029}}, {"dose": "H2", "gases_given_off_less_taken_up": {"HCl(g)": 0.21, "H2(g)": -0.12, "HF(g)": 0.01}, "left_after_its_purge": {"P*": 10, "Si*": 2.5, "SiF*": 0.1, "SiF2*": 0.072, "F*": 0.055}, "change_in_solids": {"IrSi(s)": 0.22, "Ir4Si5(s)": -0.032, "Ir3Si4(s)": -0.02}}]}, "simulated_window_up_to_400_°C": {"rev-vdW-DF2": "none", "r²SCAN+rVV10": "none", "optB88-vdW": "none", "RPBE": "none", "agreement": "No functional has one.", "rev-vdW-DF2, if every adsorbate crowds every other": "none", "rev-vdW-DF2, if a metal atom can join or leave the film with one halogen, as at a kink": "none", "self-limited growth, without the window's other conditions": {"rev-vdW-DF2": "none", "r²SCAN+rVV10": "none", "optB88-vdW": "350 °C", "RPBE": "none"}}}